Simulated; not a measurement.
{"formula": "Ag2InGaTe4", "space_group": "I-4", "property": "effective masses", "method": {"name": "r²SCAN+rVV10 without spin–orbit coupling or phonons, as the bare bands' conductivity masses, averaged over each edge's carriers at 300 K", "program": "The DFT code and BoltzTraP2 26.3.1", "known_error": "In our tests against HSE06 with spin–orbit coupling, r²SCAN's mean masses were 8% off for the electrons of 12 semiconductors and 13% off for the holes of nine, which were mostly too light."}, "notes": ["A carrier's mass is the harmonic mean over directions.", "The distance to the next band is the least at one k-point, among the states within 0.1 eV of the edge.", "Spin–orbit coupling on its heavy atoms can change the masses markedly.", "The remaining notes are on the crystal's structure and ground state.", "r²SCAN+rVV10 puts Cu's and Ag's filled d levels too high, so such a compound's gap is typically 0.6 to 1.1 eV too narrow, and can close.", "With spin–orbit coupling a gap in r²SCAN+rVV10 is usually too narrow, so it needn't be nearer the real one than the gap without."], "structure": {"cell": {"a": 6.4, "c": 12.415}, "sites": [["Ag", "2a", 0, 0, 0], ["Ag", "2c", 0, 0.5, 0.25], ["In", "2b", 0, 0, 0.5], ["Ga", "2d", 0, 0.5, 0.75], ["Te", "8g", 0.2373, 0.2573, 0.8697]], "relaxed_in": "r²SCAN+rVV10", "starting_structure": "a calculated one from the Materials Project"}, "values": {"electron_mass_mₑ": 0.085, "electron_masses_by_direction_mₑ": {"in the ab plane": 0.087, "along c": 0.082}, "electron_density_of_states_mass_mₑ": 0.078, "effective_density_of_conduction_states_at_300_K_per_cm3": 5.4e+17, "conduction_bottom_at": "Γ", "distance_to_the_next_conduction_band_eV": 1.38, "hole_mass_mₑ": 0.48, "hole_masses_by_direction_mₑ": {"in the ab plane": 0.55, "along c": 0.38}, "hole_density_of_states_mass_mₑ": 0.59, "effective_density_of_valence_states_at_300_K_per_cm3": 1.1e+19, "valence_top_at": "Γ", "distance_to_the_next_valence_band_eV": 0.05}, "ground_state": {"method": "r²SCAN+rVV10", "program": "dft", "energy_above_hull_meV_per_atom": 2, "magnetic_order": "none"}, "run_times": {"this_property": ["r²SCAN+rVV10 single point with band energies (8 atoms, 5×5×5 k-mesh, bands at 34 k-points): 27 s on 4 vCPUs (AMD EPYC).", "r²SCAN+rVV10 single point with band energies, 5 runs (8 atoms, 5×5×5 k-mesh): from 30 s (bands at 261 k-points) to 39 s (bands at 320 k-points) on 16 vCPUs (AMD EPYC), summing to 2.9 min.", "BoltzTraP2, band interpolation and Boltzmann transport (8 atoms, 4 bands, 683 irreducible k-points): 10 s on 4 vCPUs (AMD EPYC).", "Together these used 48 vCPU-minutes."]}}